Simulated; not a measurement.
{"material": "amorphous SiO₂/largely crystalline HfO₂ with an oxide layer of 50% Ga and 50% Sr", "family": "dipole layers between amorphous silica and largely crystalline hafnia", "design": {"dopant": "Sr", "codopant": "Ga", "share": 50}, "added_cations_1e14_per_cm2": {"Ga": 3.63, "Sr": 3.63}, "method": "Learned potentials made this structure. NEP89 quenched the two films, and PET-MAD relaxed them, and then, with every mass set to 25 u, melted the middle of the stack at 5000 K, held it at 3200 K for 4.5 ps, cooled it to 1400 K in 9 ps and then to 100 K, and relaxed it. r²SCAN at 500 eV (PAW, Γ point, dipole correction) then relaxed it for up to 12 steps, towards 0.12 eV/Å. Atoms tagged 0 stayed where the potentials put them, and those tagged 2 moved as one body. The undoped stacks' and crystalline oxides' values were calculated beforehand in the DFT code, with the same PAW files. A threshold shift is the vacuum step of a blank, which is the same stack with a layer of HfO₂, less this stack's.", "check_against_measurements": "This method missed its check: for six elements, differences between mean shifts were 0.32 V off, where 0.25 was allowed and predicting no change gives 0.44. That supports a large change's direction, and not its size. The other quantities are unchecked. No measured shift was compared for Ga. Measured with Sr alone, in other stacks: the most negative of five caps of unknown dose (Kirsch et al., Applied Physics Letters, 2008), whose shifts were 0.25 to 0.6 V in size (Sivasubramani et al., VLSI Symposium 2007).", "limits": "There is no silicon channel, gate metal or fixed charge, and the layer was put at the interface by hand. The potentials have no explicit long-range electrostatics. PET-MAD's energies favour large dipoles more than r²SCAN's do, so it probably exaggerates differences between layers. The slab's free faces can set its gap. The melt's height is fixed by an assumed volume for each oxide, which the added thickness mostly repeats.", "note": "This is one small glass. Its step scatters from glass to glass by 0.6 to 1.2 V, depending on the layer, so only the mean of many is a prediction. A state's shares are as the DFT code divides it among the atoms, and another division would give other shares.", "zero_of_the_shifts": "The blank only adds HfO₂ to HfO₂, which should shift nothing, yet its vacuum step lies 0.26 ± 0.05 V from that of the stack with no layer, for an unknown cause. So the zero of these shifts is unsure by about that much, and those from the blank were mostly more negative than the measured ones.", "threshold_shift_of_all_cells_V": {"mean": -0.615, "standard_error": 0.08, "cells": 128, "mean_from_the_stack_with_no_layer": -0.35}, "r2SCAN": {"vacuum_step_hafnia_less_silica_eV": -0.517, "slab_gap_eV": 4.235, "highest_filled_state_shares": {"O": 0.95, "Si": 0.0, "Hf": 0.05, "Sr": 0.0, "Ga": 0.0}, "lowest_empty_state_shares": {"O": 0.63, "Si": 0.08, "Hf": 0.07, "Sr": 0.08, "Ga": 0.14}, "threshold_shift_V": -1.185, "largest_force_left_eV_per_angstrom": 0.096, "dopants": {"Ga": {"effective_coordination_number": 3.73, "oxygen_bond_angstrom": 1.851, "share_of_its_oxygens_on_Si": 0.54, "share_of_its_oxygens_on_Hf": 0.46}, "Sr": {"effective_coordination_number": 4.95, "oxygen_bond_angstrom": 2.53, "share_of_its_oxygens_on_Si": 0.65, "share_of_its_oxygens_on_Hf": 0.41}}, "Si_O_Si_bridges": 42, "oxygens_on_one_Si": 13, "O_O_bonds": 0}, "structure_from_the_learned_potentials": {"cell_angstrom": [10.5, 10.5, 29.0], "elements": "O O O O O Si Si Si Si O Si Si O O O O O O O O Si Si O O Si Si O O O O Si O O Si Si O O Si O O Si Si Si Si O Si O O O O O O Si Si O O O Si O O O O O Si O O O O O Si O O Hf O Hf Hf Hf Hf O O O O O O O O O O O Hf O O O O O O O O O O O O O O Hf Hf Hf O O O O O Hf Hf Hf O O O O O Hf Hf Hf Hf Hf Hf O Hf O Hf Hf O O O O O Hf Hf O O Hf O O O O Sr Ga O Sr Ga Ga O Sr O O Ga O O O Sr O O", "tags": "011010011110010011100101011000111100001111111011100001110000000000111001221111211121211221222121121212211212212121211212122122221122111121222112111111111111111111", "positions_angstrom": [[1.5, 6.109, 8.723], [8.715, 1.49, 12.2], [10.265, 9.825, 11.87], [9.453, 1.032, 5.396], [0.051, 7.443, 13.115], [4.208, 8.184, 6.402], [9.647, 2.476, 6.191], [9.666, 7.517, 14.565], [0.486, 8.4, 11.867], [4.095, 9.72, 10.963], [7.951, 4.921, 9.558], [3.072, 6.487, 8.59], [7.533, 4.379, 8.093], [8.968, 3.792, 13.247], [8.498, 3.562, 5.778], [2.8, 2.696, 7.716], [2.283, 1.698, 10.053], [3.852, 2.55, 12.047], [5.141, 5.92, 12.094], [9.347, 2.106, 7.754], [7.524, 4.675, 6.506], [8.129, 3.007, 12.08], [7.769, 8.031, 7.835], [2.222, 0.55, 12.404], [6.704, 9.218, 7.865], [0.037, 6.731, 9.083], [0.091, 7.039, 15.823], [3.265, 4.152, 5.631], [8.193, 6.123, 6.122], [9.105, 8.671, 5.595], [2.345, 1.993, 11.683], [6.531, 3.004, 12.491], [9.046, 0.427, 9.9], [5.338, 2.671, 11.406], [9.963, 10.041, 5.908], [0.976, 9.902, 5.388], [5.645, 8.907, 6.68], [2.952, 1.328, 8.58], [5.862, 1.23, 10.83], [0.797, 3.712, 15.447], [5.224, 5.529, 10.574], [3.189, 9.761, 12.298], [8.805, 10.488, 11.463], [4.716, 5.45, 15.34], [9.381, 5.689, 9.523], [2.338, 2.895, 6.159], [7.631, 9.574, 11.991], [3.847, 6.348, 10.035], [6.724, 5.919, 9.997], [3.351, 7.867, 7.755], [0.69, 3.065, 6.027], [9.98, 10.101, 7.53], [4.397, 5.188, 6.269], [5.181, 10.472, 10.039], [6.006, 9.268, 9.347], [4.332, 7.008, 14.347], [5.934, 4.643, 6.066], [2.359, 10.478, 6.004], [3.961, 5.355, 7.838], [3.424, 9.337, 5.582], [2.252, 0.192, 7.636], [2.692, 1.472, 5.409], [4.458, 0.77, 8.844], [8.807, 7.499, 6.728], [10.143, 7.243, 7.591], [4.354, 6.725, 5.655], [0.277, 7.695, 10.39], [8.191, 3.695, 10.612], [5.172, 3.89, 10.33], [9.003, 0.622, 8.312], [7.481, 0.161, 7.882], [4.219, 9.805, 13.536], [3.978, 4.938, 23.183], [5.128, 3.187, 23.608], [8.207, 8.433, 19.536], [9.828, 2.832, 16.909], [2.695, 4.811, 19.482], [5.721, 6.673, 18.395], [10.378, 3.197, 23.612], [3.557, 0.028, 18.73], [6.918, 6.675, 20.021], [1.503, 3.263, 20.014], [2.686, 3.195, 23.558], [5.075, 9.687, 16.178], [5.449, 4.938, 21.794], [1.4, 10.25, 19.995], [4.622, 5.131, 19.194], [5.448, 8.44, 21.791], [10.375, 10.196, 23.606], [2.495, 8.637, 19.43], [7.933, 10.194, 23.557], [7.975, 8.444, 21.6], [5.45, 1.441, 21.789], [4.785, 4.096, 16.48], [2.684, 10.192, 23.554], [1.166, 1.863, 17.563], [6.164, 1.416, 18.02], [2.728, 1.447, 21.599], [9.108, 8.993, 14.86], [2.726, 8.445, 21.594], [1.253, 2.977, 12.376], [5.126, 10.19, 23.604], [5.123, 6.688, 23.606], [1.986, 5.103, 17.607], [5.417, 9.982, 18.229], [1.314, 10.196, 22.081], [2.173, 1.495, 19.236], [7.977, 4.942, 21.602], [10.374, 6.693, 23.608], [2.517, 9.233, 15.636], [7.932, 6.697, 23.557], [4.383, 8.15, 18.865], [6.567, 3.191, 22.082], [8.049, 1.25, 19.187], [1.317, 3.197, 22.083], [9.177, 2.92, 19.079], [9.722, 4.804, 17.694], [7.978, 1.446, 21.601], [6.877, 8.381, 17.963], [7.936, 3.194, 23.559], [8.367, 4.811, 19.321], [3.976, 8.44, 23.18], [9.227, 8.443, 23.185], [0.429, 6.448, 17.693], [6.563, 6.69, 22.082], [9.23, 4.943, 23.186], [2.682, 6.695, 23.55], [3.982, 1.44, 23.182], [3.535, 2.915, 18.444], [5.533, 3.402, 18.237], [6.565, 10.192, 22.082], [0.198, 8.445, 21.795], [4.623, 6.588, 16.647], [8.206, 3.356, 15.814], [6.929, 5.01, 17.935], [6.782, 3.258, 19.895], [9.23, 1.446, 23.186], [2.682, 3.449, 16.277], [0.2, 1.449, 21.795], [2.727, 4.94, 21.597], [1.312, 6.694, 22.079], [3.253, 1.774, 15.455], [1.758, 6.619, 19.863], [0.198, 4.944, 21.793], [9.189, 10.094, 19.347], [6.467, 7.624, 13.139], [7.9, 4.74, 14.733], [10.143, 1.473, 14.976], [0.336, 10.029, 16.464], [3.95, 8.11, 15.737], [3.682, 0.098, 15.156], [3.275, 4.786, 14.809], [2.803, 5.973, 12.778], [9.392, 6.834, 19.102], [6.167, 5.289, 14.633], [0.169, 2.835, 13.904], [6.642, 10.13, 19.914], [2.131, 8.496, 12.129], [8.769, 1.109, 17.265], [7.944, 0.674, 14.892], [8.469, 6.444, 14.322], [1.272, 8.299, 17.959]]}, "structure_after_r2SCAN": {"cell_angstrom": [10.5, 10.5, 29.0], "elements": "O O O O O Si Si Si Si O Si Si O O O O O O O O Si Si O O Si Si O O O O Si O O Si Si O O Si O O Si Si Si Si O Si O O O O O O Si Si O O O Si O O O O O Si O O O O O Si O O Hf O Hf Hf Hf Hf O O O O O O O O O O O Hf O O O O O O O O O O O O O O Hf Hf Hf O O O O O Hf Hf Hf O O O O O Hf Hf Hf Hf Hf Hf O Hf O Hf Hf O O O O O Hf Hf O O Hf O O O O Sr Ga O Sr Ga Ga O Sr O O Ga O O O Sr O O", "tags": "011010011110010011100101011000111100001111111011100001110000000000111001221111211121211221222121121212211212212121211212122122221122111121222112111111111111111111", "positions_angstrom": [[1.5, 6.109, 8.723], [8.697, 1.46, 12.174], [10.288, 9.837, 11.854], [9.453, 1.032, 5.396], [0.033, 7.396, 13.012], [4.208, 8.184, 6.402], [9.647, 2.476, 6.191], [9.698, 7.473, 14.482], [0.483, 8.401, 11.822], [4.007, 9.668, 10.833], [7.965, 4.902, 9.556], [3.072, 6.487, 8.59], [7.533, 4.379, 8.093], [9.001, 3.789, 13.153], [8.498, 3.562, 5.778], [2.8, 2.696, 7.716], [2.261, 1.661, 10.026], [3.859, 2.544, 11.981], [5.103, 5.73, 12.064], [9.347, 2.106, 7.754], [7.524, 4.675, 6.506], [8.136, 2.982, 12.032], [7.769, 8.031, 7.835], [2.256, 0.536, 12.39], [6.704, 9.218, 7.865], [0.035, 6.728, 9.074], [0.182, 6.978, 15.676], [3.265, 4.152, 5.631], [8.193, 6.123, 6.122], [9.105, 8.671, 5.595], [2.36, 1.967, 11.642], [6.54, 2.993, 12.424], [9.066, 0.425, 9.889], [5.348, 2.636, 11.354], [9.963, 10.041, 5.908], [0.976, 9.902, 5.388], [5.645, 8.907, 6.68], [2.952, 1.328, 8.58], [5.85, 1.157, 10.849], [0.874, 3.67, 15.276], [5.22, 5.436, 10.532], [3.19, 9.726, 12.22], [8.819, 10.465, 11.442], [4.74, 5.422, 15.145], [9.386, 5.684, 9.522], [2.338, 2.895, 6.159], [7.659, 9.521, 11.936], [3.863, 6.319, 10.019], [6.732, 5.883, 10.018], [3.351, 7.867, 7.755], [0.69, 3.065, 6.027], [9.98, 10.101, 7.53], [4.397, 5.188, 6.269], [5.161, 10.435, 10.019], [6.004, 9.242, 9.336], [4.326, 6.956, 14.17], [5.934, 4.643, 6.066], [2.359, 10.478, 6.004], [3.961, 5.355, 7.838], [3.424, 9.337, 5.582], [2.252, 0.192, 7.636], [2.692, 1.472, 5.409], [4.458, 0.77, 8.844], [8.807, 7.499, 6.728], [10.143, 7.243, 7.591], [4.354, 6.725, 5.655], [0.26, 7.73, 10.336], [8.213, 3.64, 10.551], [5.201, 3.807, 10.214], [9.003, 0.622, 8.312], [7.481, 0.161, 7.882], [4.31, 9.75, 13.368], [4.154, 4.858, 22.927], [5.304, 3.107, 23.352], [8.353, 8.369, 19.284], [9.945, 2.773, 16.719], [2.879, 4.722, 19.247], [5.873, 6.601, 18.134], [10.554, 3.117, 23.356], [3.707, -0.054, 18.471], [7.074, 6.589, 19.758], [1.67, 3.184, 19.767], [2.862, 3.114, 23.303], [5.187, 9.603, 15.963], [5.624, 4.858, 21.538], [1.562, 10.174, 19.738], [4.798, 5.055, 18.952], [5.623, 8.36, 21.536], [10.55, 10.116, 23.351], [2.671, 8.568, 19.187], [8.108, 10.114, 23.302], [8.15, 8.364, 21.344], [5.625, 1.361, 21.533], [4.861, 4.061, 16.266], [2.859, 10.111, 23.299], [1.329, 1.828, 17.324], [6.313, 1.334, 17.762], [2.903, 1.366, 21.344], [9.167, 8.953, 14.784], [2.901, 8.365, 21.339], [1.258, 2.972, 12.256], [5.301, 10.11, 23.349], [5.299, 6.608, 23.351], [2.126, 5.008, 17.398], [5.568, 9.901, 17.996], [1.489, 10.116, 21.826], [2.336, 1.42, 18.997], [8.152, 4.862, 21.346], [10.55, 6.613, 23.352], [2.599, 9.238, 15.438], [8.107, 6.617, 23.302], [4.571, 8.088, 18.674], [6.742, 3.11, 21.826], [8.188, 1.186, 18.964], [1.492, 3.117, 21.828], [9.317, 2.857, 18.862], [9.857, 4.748, 17.486], [8.154, 1.366, 21.345], [7.029, 8.304, 17.7], [8.111, 3.114, 23.303], [8.5, 4.763, 19.083], [4.152, 8.359, 22.924], [9.402, 8.363, 22.93], [0.595, 6.37, 17.528], [6.738, 6.61, 21.827], [9.405, 4.863, 22.93], [2.858, 6.615, 23.295], [4.157, 1.36, 22.927], [3.71, 2.828, 18.231], [5.694, 3.333, 17.962], [6.74, 10.112, 21.826], [0.373, 8.365, 21.54], [4.64, 6.543, 16.469], [8.246, 3.273, 15.696], [7.08, 4.954, 17.66], [6.925, 3.184, 19.635], [9.406, 1.366, 22.931], [2.78, 3.368, 16.086], [0.375, 1.369, 21.54], [2.903, 4.86, 21.342], [1.487, 6.614, 21.823], [3.44, 1.752, 15.221], [1.916, 6.534, 19.61], [0.373, 4.864, 21.538], [9.344, 10.015, 19.1], [6.492, 7.505, 13.016], [7.929, 4.71, 14.69], [10.191, 1.439, 14.823], [0.416, 9.978, 16.317], [3.987, 8.068, 15.56], [3.808, 0.061, 14.988], [3.32, 4.723, 14.619], [2.746, 5.914, 12.663], [9.554, 6.773, 18.901], [6.221, 5.298, 14.494], [0.179, 2.818, 13.765], [6.806, 10.05, 19.668], [2.12, 8.477, 12.088], [8.914, 1.03, 17.075], [7.961, 0.623, 14.812], [8.498, 6.407, 14.264], [1.48, 8.214, 17.705]]}, "run_times": ["melt and quench of 2 cells with the learned potential PET-MAD, 64 runs (162 atoms): 2,303 to 5,479 s each on 4 vCPUs (AMD EPYC, Intel Xeon).", "r²SCAN relaxation, 128 runs (162 atoms): 106 to 926 s each on 16 vCPUs (AMD EPYC, Intel Xeon).", "HSE06 single point, 4 runs (162 atoms): 407 to 569 s each on 16 vCPUs (AMD EPYC)."]}